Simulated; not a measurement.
{"property": "capture of carriers at a defect's level", "host": "α-Al₂O₃", "formula": "Al2O3", "space_group": "R-3c", "defect": "Ge on a site of Al next to an interstitial H", "symbol": "Ge_Al–H_i", "level": "(+1/0)", "method": "Every value is calculated by DFT, and not measured, in our plane-wave PAW DFT code. Each is under its method's name: the screened hybrid HSE06; DD-r²SCAN, which is r²SCAN with a share of 1/ε∞ = 0.322 of unscreened exact exchange; the middle-range hybrid HISS; or plain r²SCAN, whose gap is too narrow. The cell has 190 sites, on r²SCAN's lattice, with one mean-value k-point and smooth cutoffs centred on 510 eV (HSE06 and HISS) and 540 eV (DD-r²SCAN and r²SCAN). Each charge's start came from a search of many sites, shapes and spins in r²SCAN and HSE06, on an earlier build. HSE06 relaxed those starts. To find two states that a downhill path joins, one charge's structure is then given the other charge and relaxed. Each method relaxed both states at those spins, and followed each along the line through the minima, with closed shells kept unpolarised. Lower electronic states were searched for at both minima's structures, and not at the other points. The points take a looser SCF tolerance than the default, which moved a test's energy by under 0.2 meV. Where the carrier leaves its orbital on the defect, the difference of the two curves is extended as a straight line. Levels have Kumagai and Oba's correction (Phys. Rev. B 89, 195205), and count from that method's own band edges. The ions beyond the cell are added, as a second vibration that a point charge displaces, to the relaxation energies, Huang–Rhys factors, light, barriers and cross-sections. Cross-sections follow Alkauskas, Yan and Van de Walle (Phys. Rev. B 90, 075202), on each method's anharmonic curves. All take HSE06's electron–phonon coupling with the bands within 26 meV of the edge, uncorrected for the cell's charge, and a point charge's Sommerfeld factor at HSE06's harmonic mean mass. That analysis is by our own code. There is no spin–orbit coupling, dispersion term, vibrational entropy or narrowing of the gap by vibrations.", "lab_check": {"result": "This kind missed most of the marks that were set before it was compared with measurements. Only its levels passed. The figures are HSE06's, mostly for Si, Ge and GaN, and no gate oxide or silicon nitride was checked.", "levels": "Passed in HSE06 and DD-r²SCAN, and missed in the other two. 55 of 57 were found, and missed by 0.13 eV on average (10% of the gap), and by up to 0.67. DD-r²SCAN's missed by 0.13, HISS's by 0.18 and r²SCAN's by 0.28. Differences within a host missed by 0.14 eV, which is 90% of their mean size, though those over 0.2 eV had the right sign in 93% of pairs. The only three in oxides (Ga₂O₃ and ZnO) were all about 0.4 eV too shallow (34 to 71% of their depth). HSE06's gaps of GaN and AlN are 8% too narrow, and the other hybrids' 5 to 16% too wide. Oxides' gaps may be further off.", "relaxation_energies": "Missed. 20 were too large by 0.17 eV on average (53% of the measured mean), as an offset and not a factor, and the other hybrids' were larger still. In GaN about 0.07 eV of that comes from how the measured ones are defined. Changes within a host were good to 28%, and those over 0.1 eV had the right sign in 96% of pairs. Ten phonon energies were 37% too low, largely as they leave out the ions beyond the cell.", "light": "Missed. All 16 energies were too low, by 0.45 eV on average (17%; DD-r²SCAN's missed by 12% and HISS's by 11%) and by up to 1.3 in ZnO, though changes over 0.2 eV within a host all had the right sign. Ten widths in GaN were within 11% on average, but their order was unreliable.", "cross_sections": "Missed badly. 30 of 44 got a value. The 16 that release under three times their relaxation energy were off by a median factor of 10, and by up to 10⁵. The other 14 were off by a median factor of about 6,000, and by up to 10¹⁰ or more, nearly all too low, as were all 7 at attractive centres.", "barriers": "Missed. The cross-sections' own had a value for only 11, which missed by 0.02 eV on average, or as much as their size. Of the 16 classical barriers on the curves, 8 were under 0.1 eV, and the rest were 0.12 to 2.3 eV. So a high barrier or a small cross-section here doesn't show that the real capture is slow."}, "known_error": "A random sample, of 69 levels of 25 defects, was repeated in HSE06 in a cell about twice as large, at one k-point. In gaps over 2 eV the levels moved by 0.3% of the gap on average, the relaxation energies by 1.5% of their mean and the barriers by 5% of theirs. In narrower gaps those were 1.3%, 7% and 27%, the last mostly in a few cases. Cross-sections typically moved under twofold, but at worst by over 10⁵ (in Ge). By the later, fuller set of those repeats, about one in nine distances between the minima, and one in seven Huang–Rhys factors, moved by 10% or more. Searching 26 crossings in all coordinates changed their barriers by about 20% of their mean, and lowered 5 by over 0.1 eV. In a small cell, VASP's HSE06 repeated 172 sums of the two relaxation energies to 0.3% of their mean in the wider gaps, and to 0.5% in the narrower. In one more it ended in another electronic state, and was 55% higher. A barrier that rests on an extended curve is rough. Searching 61 defects again, with three times the random moves, found a lower state at 7 of their 183 stable charges (4%).", "definitions": "Q is the mass-weighted distance along the straight line from the higher charge's minimum (x = 0) to the lower's (x = 1). A charge's relaxation energy is its energy at the other's structure above its own minimum. Its phonon energy is from the cell's curvature along Q about that minimum, and its Huang–Rhys factor counts the phonons in its relaxation. A barrier on the curves is the least classical energy at which the two states meet, with the carrier at its band's edge. Tunnelling or a crossing off the line can make a real activation energy far lower, and a repulsive centre's field adds to it. Marcus's is (released − λ)²/4λ, for the mean relaxation energy λ, where the two are within twofold. A capture is inverted if it releases more than the final charge's relaxation energy. Light's energies are vertical ones, between the level and that band's edge. They're given where they lie in the gap and both charges keep the carrier on the defect, and don't show that it glows. A width is at half height, for a Gaussian. It takes one vibration along the line for all those in the cell, and so is narrower than they would give wherever soft and stiff ones both take part. A cross-section is for direct capture by many phonons alone, into one final structure, and is the coefficient over √(3kT/m), with the density-of-states mass. It leaves out capture through excited or hydrogen-like states, other vibrations, Auger capture and light, so a real one can be far larger. The carrier is taken to be in its band, though many oxides trap holes by themselves. A host's atom between the sites, with an empty site beside it, has sometimes just swung aside by about 1 Å, with its bonds whole. A small v is a vacancy.", "notes_with_values_in_HSE06_unless_they_name_another_method": ["Some of these results are doubtful; see the notes after them."], "band_gap_eV": {"HSE06": 8.11, "DD-r²SCAN": 10.15, "HISS": 9.45, "r²SCAN": 7.15}, "level_above_valence_band_eV": {"HSE06": 3.47, "DD-r²SCAN": 4.62, "HISS": 4.12, "r²SCAN": 2.71}, "distance_between_the_minima_u½Å": {"HSE06": 2.31, "DD-r²SCAN": 2.46, "HISS": 2.48, "r²SCAN": 2.27}, "longest_move_of_an_atom_Å": {"HSE06": 0.31, "DD-r²SCAN": 0.41, "HISS": 0.41, "r²SCAN": 0.26}, "part_of_each_relaxation_energy_from_ions_beyond_the_cell_eV": 0.39, "states": [{"charge": 1, "net_spin_μB": 1, "structure_in_HSE06": "One H lies between the sites, with 1 Ge at 1.91 Å, 1 Al at 1.96 Å and 6 O at 2.01 to 2.04 Å. One Ge lies on a 6-fold site of Al, with 6 O at 1.87 to 1.96 Å and 1 H at 1.91 Å. Those two atoms are 1.91 Å apart.", "relaxation_energy_eV": {"HSE06": 1.94, "DD-r²SCAN": 2.2, "HISS": 2.22, "r²SCAN": 1.78}, "phonon_energy_meV": {"HSE06": 47, "DD-r²SCAN": 50, "HISS": 51, "r²SCAN": 45}, "Huang_Rhys_factor": {"HSE06": 37.0, "DD-r²SCAN": 40.0, "HISS": 40.0, "r²SCAN": 35.0}}, {"charge": 0, "net_spin_μB": 0, "structure_in_HSE06": "One H lies between the sites, with 1 Ge at 1.48 Å, 6 O at 2.10 to 2.17 Å and 1 Al at 2.22 Å. One Ge lies on a 6-fold site of Al, with 1 H at 1.48 Å and 6 O at 2.01 to 2.03 Å. Those two atoms are 1.48 Å apart.", "relaxation_energy_eV": {"HSE06": 2.8, "DD-r²SCAN": 3.18, "HISS": 3.23, "r²SCAN": 2.66}, "phonon_energy_meV": {"HSE06": 77, "DD-r²SCAN": 83, "HISS": 83, "r²SCAN": 74}, "Huang_Rhys_factor": {"HSE06": 35.0, "DD-r²SCAN": 37.0, "HISS": 38.0, "r²SCAN": 34.0}}], "electron_capture": {"reaction": "Ge_Al–H_i(+1) + e⁻ → Ge_Al–H_i(0)", "centre": "attractive", "energy_released_eV": {"HSE06": 4.64, "DD-r²SCAN": 5.53, "HISS": 5.33, "r²SCAN": 4.45}, "Marcus's_barrier_eV": {"HSE06": 0.54, "DD-r²SCAN": 0.75, "HISS": 0.62, "r²SCAN": 0.56}, "emitted_light_eV": {"HSE06": 1.84, "DD-r²SCAN": 2.35, "HISS": 2.1, "r²SCAN": 1.78}, "its_width_at_0_K_eV": {"HSE06": 0.93, "DD-r²SCAN": 0.88, "HISS": 0.88, "r²SCAN": 0.94}, "absorbed_light_that_frees_the_carrier_eV": {"HSE06": 6.58, "DD-r²SCAN": 7.73, "HISS": 7.55, "r²SCAN": 6.23}, "doubts_on_the_cross_section": "An attractive centre often captures much faster through its hydrogen-like states.", "direct_multiphonon_cross_section_at_300_K_cm²": {"HSE06": 3.4e-16, "DD-r²SCAN": 1.2e-19, "HISS": 2.8e-18, "r²SCAN": 1.2e-15}, "its_range_among_the_hybrids_in_decades": 3.5, "in_HSE06": {"coupling_eV_per_u½Å": 0.23, "coupling_taken_at": "Ge_Al–H_i(0)", "Sommerfeld_factor_at_300_K": 10.0, "coefficient_at_300_K_cm³_per_s": 6.5e-09, "cross_section_cm²": {"150 K": 2.3e-16, "450 K": 7.8e-16}, "its_activation_energy_near_300_K_eV": 0.04}}, "hole_capture": {"reaction": "Ge_Al–H_i(0) + h⁺ → Ge_Al–H_i(+1)", "centre": "neutral", "energy_released_eV": {"HSE06": 3.47, "DD-r²SCAN": 4.62, "HISS": 4.12, "r²SCAN": 2.71}, "Marcus's_barrier_eV": {"HSE06": 0.13, "DD-r²SCAN": 0.35, "HISS": 0.18, "r²SCAN": 0.03}, "emitted_light_eV": {"HSE06": 1.53, "DD-r²SCAN": 2.42, "HISS": 1.9, "r²SCAN": 0.92}, "its_width_at_0_K_eV": {"HSE06": 0.76, "DD-r²SCAN": 0.8, "HISS": 0.8, "r²SCAN": 0.72}, "absorbed_light_that_frees_the_carrier_eV": {"HSE06": 6.27, "DD-r²SCAN": 7.8, "HISS": 7.35, "r²SCAN": 5.37}, "doubts_on_the_cross_section": "With the coupling at Ge_Al–H_i(0) instead, HSE06 gives 1.9e-20 cm².", "direct_multiphonon_cross_section_at_300_K_cm²": {"HSE06": 7.4e-19, "DD-r²SCAN": 7.1e-23, "HISS": 3.6e-20, "r²SCAN": 8.3e-17}, "its_range_among_the_hybrids_in_decades": 4.0, "in_HSE06": {"coupling_eV_per_u½Å": 0.015, "coupling_taken_at": "Ge_Al–H_i(+1)", "Sommerfeld_factor_at_300_K": 1.0, "coefficient_at_300_K_cm³_per_s": 5.9e-12, "cross_section_cm²": {"150 K": 7.9e-19, "450 K": 1.1e-18}, "its_activation_energy_near_300_K_eV": 0.01}}, "agreement_between_methods": {"the_level_lies": {"in the gap's lower half": "HSE06, DD-r²SCAN, HISS and r²SCAN"}, "the_lower_barrier_on_the_curves_is": {"the electron's": "HSE06 and DD-r²SCAN", "the hole's": "HISS and r²SCAN"}, "the_electron's_capture_is": {"inverted": "HSE06, DD-r²SCAN, HISS and r²SCAN"}, "the_hole's_capture_is": {"inverted": "HSE06, DD-r²SCAN, HISS and r²SCAN"}, "range_of_λ_among_the_hybrids_as_percent_of_its_mean": 14}, "atoms_in_HSE06": {"orbital_that_takes_the_carrier": "By Löwdin's projections at x = 0.5 and one k-point, which can make like atoms differ, it has 39% on H1 (mostly s), 11% on O3 (mostly p), 11% on O2 (mostly p), 11% on O1 (mostly p) and 10% on Ge1 (mostly p), and 1% on the half of the atoms that is furthest from the defect.", "bonds_and_near_distances_that_change_most_Å_from_+1_to_0": ["H1–Ge1 1.914 → 1.477", "O2–Ge1 1.871 → 2.030", "O3–Ge1 1.871 → 2.030", "O1–Ge1 1.871 → 2.029", "Al3–O3 1.971 → 1.863", "Al2–O2 1.971 → 1.863"], "columns": "atom | place at x = 0, in Å from the defect's middle | move to x = 1, in Å | moments at x = 0 and 1, in μB | Bader charges likewise", "nearest_atoms": ["H1 | 0.00 0.00 -0.96 | 0.00 0.00 0.31 | 0.39 0.00 | -0.04 -0.31", "Ge1 | 0.00 0.00 0.96 | 0.00 0.00 -0.12 | 0.07 0.00 | 2.54 2.28", "O1 | 0.77 -1.51 0.17 | 0.10 -0.20 0.02 | 0.07 0.00 | -1.56 -1.64", "O2 | -1.70 0.09 0.17 | -0.23 0.01 0.02 | 0.07 0.00 | -1.56 -1.64", "O3 | 0.92 1.43 0.17 | 0.13 0.19 0.02 | 0.07 0.00 | -1.56 -1.64", "O4 | -0.74 1.25 2.27 | 0.01 0.00 -0.04 | 0.00 0.00 | -1.61 -1.61", "O5 | -0.71 -1.26 2.27 | 0.00 0.01 -0.04 | 0.00 0.00 | -1.61 -1.61", "O6 | 1.45 0.01 2.27 | 0.00 -0.01 -0.04 | 0.00 0.00 | -1.61 -1.61", "Al1 | 0.00 0.00 -2.92 | 0.00 0.00 0.06 | 0.05 0.00 | 2.59 2.59", "O7 | -0.75 1.51 -2.06 | 0.01 -0.01 0.03 | 0.06 0.00 | -1.71 -1.72", "O8 | 1.68 -0.10 -2.06 | -0.01 -0.01 0.03 | 0.06 0.00 | -1.71 -1.72", "O9 | -0.93 -1.40 -2.06 | 0.00 0.01 0.03 | 0.06 0.00 | -1.71 -1.72", "Al2 | -2.43 1.40 1.45 | -0.02 -0.01 -0.01 | 0.00 0.00 | 2.59 2.59", "Al3 | 2.42 1.41 1.45 | -0.01 0.02 -0.01 | 0.00 0.00 | 2.59 2.59"]}, "curves_in_HSE06": {"columns": "x | Q in u½Å | the cell's energy in eV above its own minimum, of Ge_Al–H_i(+1) | of Ge_Al–H_i(0). Brackets mark a point that the curve leaves out, as one charge's electrons are changing their state there or before it, and a dash one that wasn't obtained.", "points": ["-1.22 | -2.82 | 2.622 | (7.117)", "-0.93 | -2.15 | 1.426 | 5.770", "-0.64 | -1.48 | 0.629 | 4.673", "-0.32 | -0.74 | 0.147 | 3.566", "0.00 | 0.00 | 0.000 | 2.409", "0.25 | 0.58 | 0.085 | 1.524", "0.50 | 1.15 | 0.347 | 0.755", "0.75 | 1.73 | 0.817 | 0.209", "1.00 | 2.31 | 1.542 | 0.000", "1.21 | 2.79 | 2.398 | 0.178", "1.38 | 3.18 | 3.303 | 0.626", "1.55 | 3.58 | 4.473 | 1.432", "1.72 | 3.96 | (5.933) | 2.639"]}, "host_crystal": {"primitive_cell_Å": ["-4.7596 0.0000 0.0000", "2.3798 -4.1219 0.0000", "-2.3798 1.3740 4.3321"], "supercell_matrix": [[-2, -3, -1], [0, 2, -1], [3, 0, -1]], "nearest_image_Å": 12.7, "means_over_directions_in_r²SCAN": {"optical_permittivity": 3.1, "static_permittivity": 10.1, "mean_longitudinal_optical_phonon_meV": 108}, "masses_of_one_band_and_valley_in_HSE06": {"electron": {"density_of_states": 0.38, "harmonic_mean": 0.38}, "hole": {"density_of_states": 2.1, "harmonic_mean": 0.9}}}, "notes_on_the_results": {"notes_with_values_in_HSE06_unless_they_name_another_method": ["This Ge_Al–H_i(+1) lies 0.53 eV above the lowest that was found at that charge, and so is metastable. The level between the two charges' lowest states is at 4.00 eV from the valence band's edge.", "Ge_Al–H_i(+1) is never the lowest charge (a negative U), by at least 0.58 eV: +2 and 0 are equal at 4.58 eV from the valence band's edge."]}, "run_times": ["HSE06 relaxation and search for lower electronic states in our DFT code, 4 runs (191 atoms): 21 to 24 s each on one H100.", "HSE06 in our DFT code: both charges' relaxations, the points of both curves, and the searches for lower electronic states (191 atoms): 160 s on one H100.", "HSE06 relaxation of the perfect supercell, and band edges in the primitive cell, in our DFT code (190 atoms): 22 s on one H200.", "HSE06 electron–phonon couplings with the band edges in our DFT code (191 atoms): 107 s on one H100.", "DD-r²SCAN in our DFT code: both charges' relaxations, the points of both curves, and the searches for lower electronic states (191 atoms): 205 s on one H100.", "DD-r²SCAN relaxation of the perfect supercell, and band edges in the primitive cell, in our DFT code (190 atoms): 14 s on one H200.", "HISS in our DFT code: both charges' relaxations, the points of both curves, and the searches for lower electronic states (191 atoms): 188 s on one H100.", "HISS relaxation of the perfect supercell, and band edges in the primitive cell, in our DFT code (190 atoms): 28 s on one H200.", "r²SCAN in our DFT code: both charges' relaxations, the points of both curves, and the searches for lower electronic states (191 atoms): 686 s on 32 vCPUs (AMD EPYC 9755).", "r²SCAN relaxation of the perfect supercell, and band edges in the primitive cell, in our DFT code (190 atoms): 12 s on 32 vCPUs (AMD EPYC)."]}